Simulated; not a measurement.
{"formula": "EuPdGa3", "space_group": "Cmcm", "property": "magnetic moments under pressure", "method": {"name": "r²SCAN, from cells of slightly less and more volume with the shape and atoms relaxed, at 0 K", "program": "dft", "known_error": "In our tests of r²SCAN on three strongly magnetic metals, the net moment's fall with pressure was within 12% of the measured one in two of them, but three times too small in YFe₂, and in 29 crystals whose d ln m/d ln V was 1 or more, another meta-GGA found no magnetic order in half, and typically differed by a factor of two in the rest."}, "notes": ["The remaining notes are on the crystal's structure and ground state.", "r²SCAN puts Eu's filled 4f levels too high, which narrows the gap of a compound of divalent Eu or closes it, and its volume can be 5% too small.", "r²SCAN can choose the wrong magnetic order in a metal."], "caution": "The crystal's structure or ground state is in some doubt; see the notes after the results.", "values": {"log_moment_slope_with_log_volume": 0.04, "hydrostatic_bulk_modulus_GPa": 82.0}, "structure": {"cell": {"a": 6.381, "b": 10.347, "c": 5.882}, "sites": [["Eu", "4c", 0, 0.2331, 0.25], ["Pd", "4c", 0, 0.9026, 0.25], ["Ga", "4c", 0, 0.663, 0.25], ["Ga", "8e", 0.2833, 0, 0]], "relaxed_in": "r²SCAN", "starting_structure": "a calculated one from the Materials Project"}, "ground_state": {"method": "r²SCAN", "program": "dft", "energy_above_hull_meV_per_atom": 0, "magnetic_order": "antiferromagnetic"}, "notes_on_the_results": {"notes": ["With 2% less and more volume (steps of 0.02 in ln V), and the shape and atoms relaxed, in the same magnetic order, the pressure changes by +1.72 and −1.56 GPa, which is a bulk modulus of 82.0 GPa. Each 1% of volume changes a by 0.30%, b by 0.31% and c by 0.39%.", "The integral of the spin density's size, which is 1.42 μB per atom, changes by −0.08% when squeezed and by +0.08% when stretched, so d ln m/d ln V is 0.04.", "The remaining notes are on the crystal's structure and ground state.", "Learned potentials relaxed some other structures of this formula and put them higher, and DFT didn't calculate them, so one may still be lower."]}, "run_times": {"this_property": ["r²SCAN relaxation in a fixed cell, 6 runs (10 atoms, 448 k-points, spin-polarised): from 39 s (1 step) to 73 s (4 steps) on 16 vCPUs (AMD EPYC), summing to 5.5 min."]}}